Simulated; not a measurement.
{"formula": "CaBi2O4", "space_group": "Cm", "property": "relaxed structure and formation energy", "method": {"name": "r²SCAN", "program": "dft", "known_error": "On oxides and halides in our tests, it missed measured formation enthalpies by 0.07 eV per atom and volumes by 1% on average. Its competing phases and elements may have used any of our builds. Put on one zero, their energies agreed within 0.13 meV per atom in nine of ten, but about one magnetic run in fifty ended in another state."}, "notes": ["The values with spin–orbit coupling rest on a further run, with no atom moved. All the others leave it out. In our tests on four compounds of Pb, formation energies lay 0.12 eV per atom below measured enthalpies on average without the coupling, and 0.03 below with it.", "The hull is built from a list of measured and predicted phases of these elements, in the same method. Most of those were relaxed by a learned potential and then loosely by DFT, which in a few left the potential's cell as it was.", "Without spin–orbit coupling, which lowers free atoms of Tl, Pb, Bi and Po, the cohesive energy is too high.", "A label such as Ca1 counts that element's sites, in the structure's order.", "The formation energy is relative to fcc Ca, rhombohedral Bi and O₂ molecules.", "With spin–orbit coupling a gap in r²SCAN is usually too narrow, so it needn't be nearer the real one than the gap without."], "caution": "Some of these results are doubtful; see the notes after them.", "structure": {"cell": {"a": 12.288, "b": 6.74, "c": 17.427, "beta": 92.83}, "sites": [["Ca", "2a", 0, 0, 0], ["Ca", "2a", -0.0127, 0, 0.3707], ["Ca", "2a", 0.1755, 0, 0.8436], ["Ca", "2a", 0.3401, 0, 0.6737], ["Ca", "2a", 0.5052, 0, 0.5144], ["Ca", "2a", 0.8277, 0, 0.1608], ["Bi", "2a", 0.2984, 0, 0.2966], ["Bi", "2a", 0.3244, 0, 0.0483], ["Bi", "2a", 0.6772, 0, 0.9612], ["Bi", "2a", 0.6387, 0, 0.3462], ["Bi", "2a", 0.676, 0, 0.7183], ["Bi", "2a", 1.0113, 0, 0.6356], ["Bi", "4b", 0.0723, 0.2524, 0.1691], ["Bi", "4b", 0.2569, 0.2536, 0.5084], ["Bi", "4b", 0.4246, 0.243, 0.8371], ["O", "2a", 0.0007, 0, 0.2377], ["O", "2a", -0.002, 0, 0.7685], ["O", "2a", 0.1198, 0, 0.1031], ["O", "2a", 0.1915, 0, 0.5788], ["O", "2a", 0.3348, 0, 0.9257], ["O", "2a", 0.335, 0, 0.455], ["O", "2a", 0.5041, 0, 0.7419], ["O", "2a", 0.4627, 0, 0.2767], ["O", "2a", 0.6593, 0, 0.5942], ["O", "2a", 0.6619, 0, 0.0835], ["O", "2a", 0.8113, 0, 0.4064], ["O", "2a", 0.8673, 0, 0.9017], ["O", "4b", 0.0872, 0.2392, 0.9225], ["O", "4b", 0.0871, 0.2736, 0.4233], ["O", "4b", 0.2468, 0.2408, 0.2239], ["O", "4b", 0.2672, 0.2182, 0.7621], ["O", "4b", 0.4154, 0.256, 0.5888], ["O", "4b", 0.4202, 0.2586, 0.0796]], "relaxed_in": "r²SCAN", "before_relaxation": {"source": "a calculated one from the Materials Project", "space_group": "Cm", "cell": {"a": 12.156, "b": 6.996, "c": 17.198, "beta": 90.25}, "sites": [["Ca", "2a", 0, 0, 0], ["Ca", "2a", 0.0028, 0, 0.3754], ["Ca", "2a", 0.1667, 0, 0.8345], ["Ca", "2a", 0.3333, 0, 0.6681], ["Ca", "2a", 0.5007, 0, 0.5021], ["Ca", "2a", 0.8336, 0, 0.1673], ["Bi", "2a", 0.3302, 0, 0.2933], ["Bi", "2a", 0.3361, 0, 0.0438], ["Bi", "2a", 0.6642, 0, 0.9584], ["Bi", "2a", 0.6652, 0, 0.3394], ["Bi", "2a", 0.6695, 0, 0.7118], ["Bi", "2a", 0.9972, 0, 0.6247], ["Bi", "4b", 0.081, 0.246, 0.1669], ["Bi", "4b", 0.2507, 0.2494, 0.5027], ["Bi", "4b", 0.4169, 0.2503, 0.8343], ["O", "2a", 0.001, 0, 0.2406], ["O", "2a", 0.0009, 0, 0.7584], ["O", "2a", 0.1557, 0, 0.0866], ["O", "2a", 0.176, 0, 0.5831], ["O", "2a", 0.3325, 0, 0.9108], ["O", "2a", 0.3339, 0, 0.4271], ["O", "2a", 0.4894, 0, 0.7531], ["O", "2a", 0.5051, 0, 0.2491], ["O", "2a", 0.6661, 0, 0.5787], ["O", "2a", 0.6687, 0, 0.0904], ["O", "2a", 0.8236, 0, 0.4206], ["O", "2a", 0.8438, 0, 0.9161], ["O", "4b", 0.0771, 0.2322, 0.9149], ["O", "4b", 0.0899, 0.2714, 0.421], ["O", "4b", 0.2469, 0.2642, 0.2472], ["O", "4b", 0.2565, 0.2325, 0.7542], ["O", "4b", 0.4108, 0.2331, 0.582], ["O", "4b", 0.4234, 0.2665, 0.087]]}}, "values": {"formation_energy_eV_per_atom": -1.763, "energy_above_hull_meV_per_atom": 112, "cohesive_energy_eV_per_atom": 4.34, "band_gap_eV": 2.22, "gap_is_direct": false, "least_direct_gap_eV": 2.4, "density_g_per_cm3": 7.22, "volume_Å3_per_atom": 17.16, "magnetic_order": "none", "formation_energy_with_spin_orbit_eV_per_atom": -1.64, "band_gap_with_spin_orbit_eV": 1.63, "least_direct_gap_with_spin_orbit_eV": 1.88, "dimensions_of_bonding": 3, "is_polar": true, "nearest_neighbours_Å": {"Bi–O": 2.07, "Ca–O": 2.27}, "neighbours": {"Ca1": "6 O at 2.27 to 2.39 Å [CaO₆ octahedron, angles 79 to 99°]", "Ca2": "4 O (1 at 2.28, 1 at 2.33 and 2 at 2.37 Å) [CaO₄ tetrahedron, angles 102 to 113°]", "Ca3, Ca4, Ca5 and Ca6": "6 O at 2.29 to 2.49 Å [CaO₆ octahedron, angles 77 to 100°]", "Bi1 and Bi2": "4 O (3 at 2.07 to 2.16 and 1 at 2.73 to 2.77 Å) [BiO₃ trigonal pyramid]", "Bi3": "4 O (1 at 2.15, 2 at 2.17 and 1 at 2.60 Å) [BiO₃ trigonal pyramid]", "Bi4 and Bi5": "4 O at 2.15 to 2.43 Å [BiO₄, with angles of 90 to 177°]", "Bi6": "4 O (2 at 2.16, 1 at 2.33 and 1 at 2.47 Å) [BiO₄ tetrahedron, uneven bonds, angles 99 to 120°]", "Bi7": "6 O (5 at 2.15 to 2.53 and 1 at 2.89 Å) and 2 Bi at 3.34 and 3.40 Å", "Bi8": "6 O at 2.19 to 2.57 Å and 2 Bi at 3.32 and 3.42 Å [BiO₆ octahedron, uneven bonds, angles 78 to 100°]", "Bi9": "6 O at 2.20 to 2.56 Å and 1 Bi at 3.28 Å [BiO₆ octahedron, uneven bonds, angles 80 to 100°]", "O1 and O16": "2 Bi at 2.28 to 2.32 Å and 2 Ca at 2.33 to 2.46 Å", "O2 and O4": "3 Bi at 2.27 to 2.47 Å and 1 Ca at 2.40 to 2.49 Å", "O3 and O12": "3 Bi (2 at 2.15 to 2.20 and 1 at 2.60 to 2.73 Å) and 1 Ca at 2.27 to 2.31 Å", "O5 and O7": "3 Bi (1 at 2.15 to 2.17 and 2 at 2.54 to 2.56 Å) and 1 Ca at 2.29 to 2.37 Å", "O6": "3 Bi (2 at 2.19 and 1 at 2.77 Å) and 1 Ca at 2.29 Å", "O8": "4 Bi (1 at 2.07, 1 at 2.43 and 2 at 2.89 Å, the nearest two 140° apart)", "O9": "3 Bi (1 at 2.16 and 2 at 2.57 Å) and 1 Ca at 2.29 Å", "O10": "3 Bi (1 at 2.15 and 2 at 2.53 Å) and 1 Ca at 2.39 Å", "O11": "1 Ca at 2.28 Å and 3 Bi (1 at 2.32 and 2 at 2.55 Å)", "O13 and O14": "2 Bi (1 at 2.15 to 2.17 and 1 at 2.44 to 2.50 Å) and 2 Ca at 2.37 to 2.45 Å", "O15": "2 Bi at 2.14 and 2.30 Å and 1 Ca at 2.31 Å", "O17 and O18": "2 Bi at 2.16 to 2.38 Å and 2 Ca at 2.38 to 2.48 Å"}, "shortest_distances_of_other_pairs_Å": {"Ca–Bi": 3.4, "Ca–Ca": 3.52}, "lowest_mixture_of_other_formulas": [{"formula": "Ca4Bi6O13", "space_group": "Amm2", "share_of_atoms": 0.821, "formation_energy_eV_per_atom": -1.988, "structure_is_from": "the Materials Project"}, {"formula": "Bi2O3", "space_group": "P2_1/c", "share_of_atoms": 0.179, "formation_energy_eV_per_atom": -1.284, "structure_is_from": "the Materials Project"}], "energy_above_that_mixture_meV_per_atom": 99}, "notes_on_the_results": {"notes": ["DFT reaches this structure both by itself and after a learned potential has taken the relaxation's first steps. No distortion of lower symmetry was looked for, except any that an order of spins or orbitals brings, so the crystal may be unstable against one.", "The crystal's relaxation moved far from the starting structure.", "Through its 4 to 6 O, each Ca shares edges with 0 to 2 Ca and 0 to 5 Bi, and corners with 0 to 3 Ca (Ca–O–Ca 116 to 121°) and 4 to 9 Bi. Through its 4 to 6 O, each Bi shares edges with 0 to 4 Ca and 0 to 3 Bi, and corners with 0 to 6 Ca and 3 to 7 Bi (Bi–O–Bi 84 to 140°).", "The crystal lies 112 meV per atom above another structure of this formula, one from the Materials Project in space group C2/c. That structure has a formation energy of −1.875 eV per atom and 17.6 Å³ per atom, and is listed with 56 atoms in its primitive cell. On its own mesh of k-points, that structure's gap is 3.0 eV in r²SCAN. The Materials Project or the COD lists a sample in that space group.", "No moments survive from a start with parallel spins.", "The band gap is indirect, from a point near k = (0, 0.5, 0.5) to Γ. The least direct gap lies at a point near k = (0, 0.63, 0). Here k is in the reciprocal axes of the conventional cell.", "Its band edges weren't searched for again with spin–orbit coupling, so its gap with that may be too wide.", "Without spin–orbit coupling, a wide gap in r²SCAN of an oxide of Bi is typically within about 10% of the measured edge of absorption."]}, "run_times": {"relaxation_and_ground_state": ["The learned potential PET-MAD, first guess at the structure, which DFT may not use (42 atoms): 23 s on 4 vCPUs (AMD EPYC).", "r²SCAN single point, 3 runs (42 atoms): from 24 s (16 k-points, spin-polarised) to 34 s (60 k-points) on 16 vCPUs, summing to 83 s.", "r²SCAN single point (42 atoms, 9 k-points): 30 s on 4 vCPUs (Intel Xeon).", "r²SCAN relaxation, 2 runs (42 atoms): 37 s (9 k-points, 13 steps) and 62 s (16 k-points, 11 steps) on 16 vCPUs (Intel Xeon).", "r²SCAN single point with band energies, 2 runs (42 atoms, 16 k-points): 32 s (bands at 34 k-points) and 36 s (bands at 28 k-points) on 16 vCPUs.", "r²SCAN+SOC single point with band energies (42 atoms, 9 k-points, bands at 11 k-points): 68 s on 16 vCPUs (AMD EPYC).", "Together these used 88 vCPU-minutes."]}}